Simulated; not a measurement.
{"formula": "YMg16Al12", "space_group": "R3m", "property": "electric field gradients and quadrupole couplings", "method": {"name": "r²SCAN", "program": "dft", "known_error": "In our tests on 74 crystals, 83 quadrupole couplings of various elements lay typically 10% from the measured ones, and within 25% four times in five, though small ones can be far off."}, "notes": ["The gradients are for atoms at rest. Vzz is the tensor's principal value of largest size. A coupling is the size of eQVzz/h, for the isotope's tabulated quadrupole moment Q (Stone, IAEA, INDC(NDS)-0833, 2021). A site's number counts its element's sites in the structure's order."], "caution": "Some of these results are doubtful; see the notes after them.", "values": {"sites": {"Y": {"Vzz_1e21_V_per_m2": -0.69, "asymmetry": 0.0}, "Mg1": {"Vzz_1e21_V_per_m2": -0.41, "asymmetry": 0.0, "isotope": "25Mg", "quadrupole_coupling_size_MHz": 1.99, "highest_NQR_line_MHz": 0.598}, "Mg2": {"Vzz_1e21_V_per_m2": -0.45, "asymmetry": 0.13, "isotope": "25Mg", "quadrupole_coupling_size_MHz": 2.18, "highest_NQR_line_MHz": 0.652}, "Mg3": {"Vzz_1e21_V_per_m2": -0.29, "asymmetry": 0.19, "isotope": "25Mg", "quadrupole_coupling_size_MHz": 1.38, "highest_NQR_line_MHz": 0.412}, "Mg4": {"Vzz_1e21_V_per_m2": -1.06, "asymmetry": 0.63, "isotope": "25Mg", "quadrupole_coupling_size_MHz": 5.11, "highest_NQR_line_MHz": 1.44}, "Mg5": {"Vzz_1e21_V_per_m2": 0.46, "asymmetry": 0.37, "isotope": "25Mg", "quadrupole_coupling_size_MHz": 2.22, "highest_NQR_line_MHz": 0.649}, "Al1": {"Vzz_1e21_V_per_m2": -1.17, "asymmetry": 0.32, "Vzz_axis": "at 18° to its shortest bond (to Al)", "isotope": "27Al", "quadrupole_coupling_size_MHz": 4.15, "highest_NQR_line_MHz": 1.22}, "Al2": {"Vzz_1e21_V_per_m2": -0.39, "asymmetry": 0.47, "Vzz_axis": "at 90° to its shortest bond (to Al)", "isotope": "27Al", "quadrupole_coupling_size_MHz": 1.39, "highest_NQR_line_MHz": 0.401}, "Al3": {"Vzz_1e21_V_per_m2": -0.82, "asymmetry": 0.47, "Vzz_axis": "towards a neighbouring Mg", "isotope": "27Al", "quadrupole_coupling_size_MHz": 2.9, "highest_NQR_line_MHz": 0.837}}}, "structure": {"cell": {"a": 14.997, "c": 8.901}, "sites": [["Y", "3a", 0, 0, 0.0013], ["Mg", "3a", 0, 0, 0.3761], ["Mg", "9b", 0.1336, 0.8664, 0.9242], ["Mg", "9b", 0.2193, 0.7807, 0.1573], ["Mg", "9b", 0.2233, 0.7767, 0.5392], ["Mg", "18c", 0.0059, 0.3066, 0.6788], ["Al", "9b", 0.0612, 0.9388, 0.6838], ["Al", "9b", 0.1209, 0.8791, 0.4413], ["Al", "18c", 0.1522, 0.4838, 0.8562]], "relaxed_in": "r²SCAN", "starting_structure": "a calculated one from the Alexandria database"}, "ground_state": {"method": "r²SCAN", "program": "dft", "energy_above_hull_meV_per_atom": 12, "magnetic_order": "none"}, "notes_on_the_results": {"notes": ["At Al2, a coarser mesh of k-points changes the gradient by 12%.", "By Löwdin's projections, Al1's p orbital along the axis of Vzz holds 1.00 electrons, and the two across it 1.01 each on average; Al2's p orbital along the axis of Vzz holds 1.06 electrons, and the two across it 1.01 each on average; Al3's p orbital along the axis of Vzz holds 1.06 electrons, and the two across it 0.98 each on average. These counts move charge from anions to cations, so they compare only between sites with like neighbours, and to about 0.03 electron. In our tests an imbalance of under 0.2 electron followed the gradient poorly.", "At Y, Mg1, Mg2, Mg3, Mg4 and Mg5, a coarser mesh of k-points may change the gradient by up to a quarter, or by 0.04 × 10²¹ V/m² where it is small.", "The remaining notes are on the crystal's structure and ground state.", "Another structure of this formula, one from the Materials Project in space group I-43m, lies 6 meV per atom below the crystal."]}, "run_times": {"this_property": ["r²SCAN single point with electric field gradients, 2 runs (29 atoms): 8 s (5×5×5 k-mesh) and 24 s (6×6×6 k-mesh) on 16 vCPUs.", "r²SCAN single point (29 atoms, 175 k-points): 54 s on 16 vCPUs (Intel Xeon).", "Together these used 23 vCPU-minutes."]}}